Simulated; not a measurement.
{"material": "amorphous Si₆₅Y₂₄Al₁₁ oxide", "nominal_atomic_percent": {"Al": 3.89, "O": 64.6, "Si": 23.01, "Y": 8.5}, "how_its_cells_were_made": "The learned potential PET-MAD-S 1.6 cooled 6 melts of about 98 atoms (starting temperature 3800 to 4200 K) at 84 to 91 K/ps, with its pressure corrected to DFT's, to 45% of their starting temperature, and then to 300 K in a few ps. VASP, in r²SCAN+rVV10 without spin, then relaxed each glass's atoms and volume at 0 K. Springs kept the hot anions from pairing. So fast a quench leaves more disorder than a real glass has, and the composition may really crystallise or unmix.", "cell": "Number 5 of 6. One cell's values scatter about the glass's.", "atoms_in_the_cell": {"Al": 4, "O": 62, "Si": 22, "Y": 8}, "structure": {"method": "A learned potential's quench, last relaxed in r²SCAN+rVV10 by our DFT code.", "cubic_cell_side_angstrom": 10.682, "positions_angstrom": {"Al": [[1.0, 7.16, 2.13], [3.99, 2.19, 2.0], [7.98, 0.87, 1.91], [2.68, 0.77, 6.98]], "O": [[7.89, 4.68, 1.35], [3.88, 9.71, 4.19], [3.15, 4.77, 6.81], [6.59, 9.87, 7.52], [8.66, 0.61, 8.86], [10.14, 4.19, 2.37], [1.04, 2.55, 3.59], [9.93, 9.89, 6.29], [2.6, 1.52, 5.35], [10.34, 2.54, 8.98], [0.93, 8.28, 5.2], [9.24, 9.72, 3.79], [7.12, 6.79, 8.64], [10.66, 6.59, 3.43], [8.28, 3.14, 9.99], [6.08, 7.27, 6.49], [4.41, 7.25, 4.33], [4.2, 1.61, 0.28], [4.27, 7.01, 8.42], [0.13, 7.84, 7.6], [4.05, 3.19, 8.75], [8.27, 2.76, 7.29], [1.22, 4.44, 8.98], [3.38, 5.2, 3.19], [2.48, 7.94, 2.56], [1.82, 7.68, 9.67], [0.19, 8.21, 1.02], [5.8, 3.74, 10.5], [9.35, 1.62, 2.72], [5.99, 6.02, 2.64], [0.7, 3.16, 6.61], [4.99, 8.39, 2.03], [7.06, 9.17, 5.09], [1.44, 5.64, 1.3], [4.73, 2.82, 6.22], [5.54, 4.72, 4.73], [4.29, 0.17, 7.38], [3.97, 6.08, 0.69], [1.99, 1.73, 8.38], [6.94, 2.15, 1.39], [9.21, 6.27, 10.22], [3.06, 3.53, 1.31], [8.66, 10.53, 0.68], [6.95, 2.4, 4.99], [5.08, 9.71, 9.69], [8.92, 4.06, 4.97], [0.91, 5.83, 5.82], [5.69, 4.88, 7.63], [2.74, 1.02, 2.51], [0.44, 2.37, 0.92], [7.61, 7.91, 2.82], [8.5, 8.72, 9.41], [4.76, 2.57, 3.49], [5.98, 1.45, 9.02], [0.09, 10.01, 9.79], [6.78, 7.41, 0.39], [9.12, 6.99, 5.38], [0.77, 0.08, 4.21], [1.85, 9.93, 7.04], [6.95, 10.51, 2.82], [2.33, 9.75, 0.25], [9.32, 1.41, 5.32]], "Si": [[9.96, 0.03, 4.83], [1.93, 1.14, 3.92], [8.42, 2.71, 5.65], [4.41, 3.94, 7.36], [7.67, 9.36, 3.63], [6.33, 7.45, 1.92], [0.97, 3.03, 8.15], [5.51, 3.06, 4.81], [9.13, 10.16, 9.92], [5.54, 10.63, 8.48], [7.98, 7.24, 9.95], [4.81, 5.77, 3.75], [0.62, 9.02, 6.63], [1.04, 8.84, 10.5], [5.7, 6.49, 7.83], [7.22, 3.48, 0.56], [5.03, 2.49, 9.84], [8.77, 2.22, 8.72], [0.02, 6.94, 5.04], [10.53, 2.64, 2.42], [3.81, 8.43, 3.26], [2.99, 5.12, 1.5]], "Y": [[5.07, 9.16, 5.94], [8.61, 5.42, 3.39], [1.84, 4.05, 5.11], [10.3, 4.51, 0.11], [1.84, 6.31, 7.95], [3.94, 8.08, 10.44], [8.13, 8.3, 6.91], [1.96, 1.15, 10.67]]}}, "density": {"method": "The volume that VASP's r²SCAN+rVV10 gave after the learned potential's quench.", "known_error": "It was 4% from the measured density (root mean square) in 45 oxide glasses and dense films.", "g_per_cm3": 3.31}, "thermal_conductivity": {"method": "Calculated by the harmonic theory of Allen and Feldman, in r²SCAN+rVV10 without spin, by our plane-wave PAW DFT code. That relaxed the cell's atoms again at its volume, to 0.003 eV/Å, and found its force constants by perturbation theory, at 500 eV and Γ. They were interpolated to 4×4×4 wavevectors, with the long-ranged forces of the Born charges. A mode's diffusivity sums its couplings to the others by the heat flux, and we gave that sum's delta function a Gaussian's standard deviation of 1.5 meV, which is four spacings of the lower half of the modes. The modes have Bose–Einstein statistics, and the structure is frozen at every temperature. Anharmonicity, the long free paths of sound waves, any electrons' heat and a film's interfaces are left out.", "known_error": "It usually reads low, and it failed its check on films. For about 55 bulk oxide glasses at room temperature, it gave a median 0.8 of the measured value, and 0.65 to 1.1 for eight in ten. About a quarter of those were measured as diffusivities, which we multiplied by our own heat capacities. For 19 oxide and nitride films the median was 0.8 too, but that range was 0.5 to 1.6, and it predicted the changes between one laboratory's films no better than assuming none. In–Zn and In–Ga–Zn oxides read 0.45 to 0.75, and no oxide of Hf or Zr could be checked. Other temperatures are nearly unchecked, and the cold values can be much lower still, as Si₃N₄'s was at 100 K.", "cautions": ["Some of these results are doubtful; see the notes after them."], "at_300_k_w_per_m_k": 0.862, "along_x_y_and_z_at_300_k_w_per_m_k": [0.866, 0.804, 0.915], "by_temperature_w_per_m_k": {"100 K": 0.435, "150 K": 0.601, "200 K": 0.717, "250 K": 0.8, "300 K": 0.862, "400 K": 0.946, "500 K": 0.998, "600 K": 1.03}, "notes_on_the_results": {"cautions": ["In this cell, some interpolated modes away from Γ are imaginary, and are left out."]}}, "dielectric_response": {"method": "Perturbation theory in r²SCAN+rVV10 by our DFT code, on a shifted 2×2×2 mesh, with the ions' part from the harmonic modes at Γ. One soft mode can dominate that part in a cell.", "known_error": "These weren't themselves checked against measurements. In 356 oxide cells both constants were a median 2% above those of a method in VASP, whose static constant erred by about 25% against measured oxides. That one was 1.6 to 1.8 times too high for five of nine films with much La or Zr, and only 0.4 to 0.6 of the four highest measured constants, those of Nb₂O₅, SrTa₂O₆, LaLuO₃ and a bismuth borate.", "electronic_dielectric_constant": 2.77, "static_dielectric_constant": 8.24, "mean_born_charges_e": {"Al": 2.82, "O": -1.81, "Si": 3.25, "Y": 3.66}}, "run_times": ["r²SCAN+rVV10 relaxation, perturbation theory with a field and Allen–Feldman sums in our DFT code (96 atoms): 349 s on 16 vCPUs (AMD EPYC)."]}